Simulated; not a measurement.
{"formula": "BaMnWO6", "space_group": "P312", "property": "band gap", "method": {"name": "HSE06, without phonons or spin–orbit coupling, but for the values that name the coupling", "program": "dft", "known_error": "In our tests on 44 magnetic insulators of 3d metals, HSE06 missed the measured gap, mostly an edge of absorption, by 0.7 eV on average, and was usually too wide."}, "notes": ["The least direct gap is taken within one spin.", "HSE06's band edges were sought on its k-mesh, at points where the ground state's bands lie at or near their edges, and where its own levels pointed to a narrower gap. So a place that symmetry doesn't fix is usually taken from those bands, and is only rough.", "Excitations within a partly filled d shell can absorb light far below this gap.", "That is with the moments along c, and is only an estimate, since a magnet's band edges may be other states in the two methods.", "Coordinates of k are in the reciprocal axes of the conventional cell.", "The remaining notes are on the crystal's structure and ground state.", "r²SCAN+U can choose the wrong magnetic order, or give one to a crystal that really has none."], "caution": "The crystal's structure or ground state is in some doubt; see the notes after the results.", "structure": {"cell": {"a": 5.122, "c": 5.737}, "sites": [["Ba", "1a", 0, 0, 0], ["Mn", "1d", "1/3", "2/3", 0.5], ["W", "1f", "2/3", "1/3", 0.5], ["O", "6l", 0.002, 0.3932, 0.6879]], "relaxed_in": "r²SCAN+U (U = 1.7 eV on Mn and 3 eV on W)", "starting_structure": "a calculated one from the Alexandria database"}, "values": {"band_gap_eV": 3.65, "gap_type": "indirect", "valence_top_at": "K", "conduction_bottom_at": "near k = (0.67, −0.33, 0.38)", "least_direct_gap_eV": 3.7, "least_direct_gap_at": "near k = (0.66, −0.33, 0.07)", "band_gap_with_spin_orbit_eV": 3.66, "sizes_of_the_largest_moments_within_atomic_spheres_μB": {"Mn": 2.66}}, "ground_state": {"method": "r²SCAN+U", "program": "dft", "energy_above_hull_meV_per_atom": 32, "band_gap_eV": 2.51, "band_gap_with_spin_orbit_eV": 2.53, "magnetic_order": "ferromagnetic", "kind_of_order_is_decided_in_this_method": false}, "notes_on_the_results": {"notes": ["Both edges belong to the majority spin.", "The gap with spin–orbit coupling is HSE06's, plus the 0.01 eV that the coupling adds to the gap in r²SCAN+U on this structure.", "The remaining notes are on the crystal's structure and ground state.", "The magnetic order is undecided, since the lowest states are too close to rank with confidence.", "The gap depends on the order: in r²SCAN+U and on the same k-points, another state, with opposed spins and no net moment, has a gap that is 0.10 eV wider."]}, "run_times": {"this_property": ["HSE06 single point with band energies (9 atoms, 4×4×4 k-mesh, bands at 3 k-points, spin-polarised): 38 s on 16 vCPUs (AMD EPYC)."]}}